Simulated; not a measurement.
{"formula": "Ca3SiO", "space_group": "Imma", "property": "effective masses", "method": {"name": "r²SCAN without spin–orbit coupling or phonons, as the bare bands' conductivity masses, averaged over each edge's carriers at 300 K", "program": "The DFT code and BoltzTraP2 26.3.1"}, "notes": ["A carrier's mass is the harmonic mean over directions.", "The distance to the next band is the least at one k-point, among the states within 0.1 eV of the edge.", "The remaining notes are on the crystal's structure and ground state.", "A measured crystal that otherwise matches it is reported with a distortion to a lower symmetry, which the calculated one lacks."], "caution": "Some of these results are doubtful; see the notes after them.", "structure": {"cell": {"a": 6.637, "b": 9.388, "c": 6.66}, "sites": [["Ca", "4e", 0, 0.25, 0.0368], ["Ca", "8g", 0.25, 0.5185, 0.25], ["Si", "4e", 0, 0.25, 0.5011], ["O", "4a", 0, 0, 0]], "relaxed_in": "r²SCAN", "starting_structure": "a calculated one from the Materials Project"}, "values": {"electron_mass_mₑ": 0.14, "electron_masses_by_direction_mₑ": {"along a": 0.14, "along c": 0.14, "along b": 0.15}, "electron_density_of_states_mass_mₑ": 0.32, "effective_density_of_conduction_states_at_300_K_per_cm3": 4.5e+18, "conduction_bottom_at": "Γ", "distance_to_the_next_conduction_band_eV": 0.0, "hole_mass_mₑ": 0.16, "hole_masses_by_direction_mₑ": {"along b": 0.14, "along c": 0.18, "along a": 0.18}, "hole_density_of_states_mass_mₑ": 0.33, "effective_density_of_valence_states_at_300_K_per_cm3": 4.7e+18, "valence_top_at": "Γ", "distance_to_the_next_valence_band_eV": 0.0}, "ground_state": {"method": "r²SCAN", "program": "dft", "energy_above_hull_meV_per_atom": 0, "magnetic_order": "none"}, "notes_on_the_results": {"notes": ["Two bands meet at the conduction bottom.", "The gap of these bands, 0.30 eV, is well under HSE06's with spin–orbit coupling, 0.58, so a light band's mass is probably too light.", "The remaining notes are on the crystal's structure and ground state.", "In r²SCAN, a gap as narrow as this crystal's is often half the real one, or less."], "on_the_method": {"known_error": "These bands' gap is far from HSE06's, which our tests don't cover, and a light band's mass can then be off by a factor of two or more."}}, "run_times": {"this_property": ["r²SCAN single point with band energies (10 atoms, 5×5×5 k-mesh, bands at 58 k-points): 7 s on 4 vCPUs (AMD EPYC).", "r²SCAN single point with band energies, 5 runs (10 atoms, 5×5×5 k-mesh): from 3 s (bands at 110 k-points) to 20 s (bands at 320 k-points) on 16 vCPUs, summing to 48 s.", "BoltzTraP2, band interpolation and Boltzmann transport (10 atoms, 5 bands, 593 irreducible k-points): 30 s on 4 vCPUs (AMD EPYC).", "Together these used 15 vCPU-minutes."]}}